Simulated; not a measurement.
{"title": "Later ligand exchange, on amorphous SiO₂ with 4.1 OH per nm²: first GeBr₄ binds at O–H and loses Br as HBr; and in this step the grafted group loses Br as HBr to another O–H", "sort": "later ligand exchange", "process": "Steps of this sort occur in a precursor's half-cycle of atomic layer deposition. These molecules and this surface are one of many combinations that were calculated for comparison, and need not be a working process.", "equation": "O–H* + O–GeBr₃* → (O)₂GeBr₂* + HBr", "notation": "A star marks what is bound to the surface. The atoms before a grafted atom count the surface's hydrogens that its ligands have taken, and it may be bonded to more.", "surface": "amorphous SiO₂ with 4.1 OH per nm², carrying the product of O–H* + GeBr₄ → O–GeBr₃* + HBr. Its Ge atom is bonded to one O of the face's own", "molecules": ["GeBr₄, germanium tetrabromide", "HBr, hydrogen bromide"], "series": [{"series": "on amorphous SiO₂ with 4.1 OH per nm²: first MBr₄ binds at O–H and loses Br as HBr; and in this step the grafted group loses Br as HBr to another O–H", "what_changes": "the central atom M", "here": "Ge"}, {"series": "on amorphous SiO₂ with 4.1 OH per nm²: first GeL₄ binds at O–H and loses L as HL; and in this step the grafted group loses L as HL to another O–H", "what_changes": "the ligand L", "here": "Br"}], "method": {"slab": "The slab was cut from a glass that the learned potential PET-MAD-S 1.6 quenched from the melt, and that r²SCAN+rVV10 relaxed to zero stress. Its lower part is held, and the cut bonds there are capped with H or OH. That potential chose which silanols to condense, and annealed the top, and r²SCAN+rVV10 then chose among several forms. This is one patch of 1.5 nm² of one glass, whose sites differ from each other and from other patches'. It has strained small rings, and hollows about 5 Å deep. The first exchange was kept to silanols with another Si's within 3.2 Å, so that a second is in reach. For this record DFT relaxed all but the 34 held atoms of the slab's 104 (GeSi₂₉H₁₁O₆₀Br₃), in a periodic cell of 12.05 by 12.04 Å at 91° (1.45 nm²) that is 25 Å high. Any DFT that went into making the slab beforehand, as for its lattice constants, was done in our DFT code, another plane-wave PAW code.", "dft": "Plane-wave PAW DFT in VASP 6.6.1, with a cutoff of 500 eV, the Γ point alone, Gaussian smearing of 0.01 eV and a dipole correction. Each gas is one molecule in a box, at the same cutoff. The PAW datasets are VASP's Br_GW, Ge_d, H_GW, O_GW_new and Si, whose projectors are applied in real space on slabs. Structures were converged on r²SCAN+rVV10's own forces, to 0.03 eV/Å unless a doubt says otherwise, by our optimiser, in which a learned potential only chooses the next point. Each energy is then a single point from a fresh start, with its total moment held at a whole number. Where a closed shell on a slab had orbitals that polarise easily, or a narrow gap, a start with opposed moments was tried too, and a triplet if that won, if the gap was narrow or, in r²SCAN+rVV10, if one atom had filled and empty levels close together. A molecule with a small gap was tried at other total moments. Other methods began from r²SCAN+rVV10's moments, and on a slab kept an open shell's total. The lowest state is given, and that search can miss a lower one. The values in HSE06-D3(BJ), rev-vdW-DF2 and RPBE are such single points on r²SCAN+rVV10's structures, and not those methods' own minima or saddles. RPBE has no dispersion term, so can put a state that dispersion binds, as it does a large adsorbed molecule, far too high. Short launches in RPBE start each run, seed its spins, and print the charges of r²SCAN+rVV10's orbitals, which they then hold still. Their energies and forces, of which VASP can warn, aren't used.", "search": "Paths were searched with the potential PET-MAD (PET-MAD-S 1.6, learned from r²SCAN without spin), with D3(BJ) added. From 15 choices of reacting atoms it relaxed 215 poses with the bonds half made, tried to climb from 32 of them to saddles, and drove the bonds from 20 other starts, and found 47 paths, repeats included. The choices were of these sorts: at an OH bonded to one Si, with that group's own hydrogen; at an OH bonded to one Si, whose proton is passed on by an OH bonded to one Si. A second learned potential made 179 further searches for saddles. 7 of the lowest paths were then tried in DFT. The record gives one that runs downhill from the gas if there is one, and otherwise the lowest, preferring those without side reactions. Each saddle has a negative curvature in DFT, and was followed down on both sides. A lower path, or another reaction altogether, may exist.", "clusters": "A value “on a cluster” is the slab's in HSE06-D3(BJ), plus the named method's less HSE06-D3(BJ)'s on H9Br3GeO3Si2, which is cut from each structure around the reacting atoms, with H on its 7 cut bonds. A gas is its own cluster. Those runs are PySCF's, all-electron and scalar-relativistic (X2C), with density fitting and no counterpoise correction. The functionals are in x2c-TZVPPall with added diffuse functions, and the VV10 and rVV10 terms are evaluated on densities that were converged without them. Whatever the cluster leaves out, such as most of a molecule's binding by dispersion, stays the hybrid's. As a test of the cut, the change from r²SCAN+rVV10 to HSE06-D3(BJ) in the barrier differs by 0.05 eV between cluster and slab, or 4% of that value. In six other cases, ωB97M-V's values on a cluster lay a mean 0.07 eV (6%) from its values on the whole slab in our DFT code, mostly binding more, and 0.19 eV (25%) for one adsorption.", "zero_point_terms": "They are harmonic, from the vibrations of 11 atoms at and around the reacting bonds, with all the others held. Each is for r²SCAN+rVV10's own states, and needn't suit a method whose value is between others. DFT's are from central differences of 0.03 Å, which soften the turning of an X–H, so that a free H₂'s or HF's reads up to about 200i cm⁻¹. "}, "known_errors": ["This sort of step missed our check against measurements. Against 4 measured apparent activation energies, of silanes with silica's OH and of water with Al–CH₃, with zero-point terms added, r²SCAN+rVV10 was off by 0.27 eV on average (31% of their mean size), and too low in 2. On the same structures the error was 0.26 eV (30%) in HSE06-D3(BJ), 0.28 eV (33%) in rev-vdW-DF2, 0.48 eV (56%) in RPBE. Of 5 differences over 0.3 eV between those cases, r²SCAN+rVV10 had the right sign in 3, and was off by 0.45 eV (55%) on average. One reference was measured in supercritical CO₂, and one is our slope through two measured rates. No barrier of a metal precursor, or on a nitride, was checked. As a rough test of energies, one molecule's ligand exchanges in r²SCAN+rVV10 released this share of a whole cycle's measured heat, which includes the film's condensation: 72% for Al₂O₃. These checks, and any counts of repeated searches, are from calculations in our DFT code, another code. On our DFT code's structures for 81 cases, VASP's barriers and energies differed from that code's by a mean 0.016 eV in r²SCAN+rVV10 (1.4% of their mean size), by 0.009 eV or less in HSE06-D3(BJ) and RPBE (under 1%), and by 0.031 eV in rev-vdW-DF2 (3%). In the 38 quickest of 64 cases that were repeated whole, r²SCAN+rVV10's values differed by a median 0.013 eV (1%). But three of those searches ended with another path or site, and had values up to fourfold, or 1.5 eV, apart.", "In 97 random steps of this kind, searched with one potential, a second search with twice the tries found a path more than 0.1 eV lower, or one with no barrier, in 16, where barriers averaged 0.9 eV. Three slower ones hadn't ended, and neither search can find a mechanism that wasn't among its routes.", "In our DFT code, a finer k-mesh moved barriers and reaction energies by under 0.01 eV on average (under 1%), and by 0.17 eV at most.", "Energies are electronic ones, extrapolated to no smearing, with no zero-point, thermal or entropy terms and no spin–orbit coupling. They hold for this slab and coverage, and the slab's size wasn't varied for this case."], "reacting_bonds": {"site_and_mechanism": "at an OH bonded to one Si, whose proton is passed on by an OH bonded to one Si", "bonds_to_form": ["H99–Br104", "Ge101–O96", "H97–O98"], "bonds_to_break": ["O98–H99", "Ge101–Br104", "O96–H97"]}, "outcome": "One saddle was found on the path.", "values": [{"quantity": "barrier", "definition": "The energy of the saddle less that of the surface before the step. The path itself starts 0.08 eV above the latter, and no barrier between those two was calculated.", "eV": {"r²SCAN+rVV10": 1.17, "HSE06-D3(BJ)": 1.35, "rev-vdW-DF2": 1.16, "RPBE": 1.4, "ωB97M-V on a cluster": 1.43}, "agreement": "The slab's 3 methods with dispersion span 0.19 eV, or 16% of r²SCAN+rVV10's value.", "zero_point_term_to_add_eV": {"r²SCAN+rVV10": -0.14}}, {"quantity": "reverse barrier", "definition": "The energy of the saddle less that of the path's end.", "eV": {"r²SCAN+rVV10": 0.46, "HSE06-D3(BJ)": 0.55, "rev-vdW-DF2": 0.43, "RPBE": 0.72, "ωB97M-V on a cluster": 0.68}, "agreement": "The slab's 3 methods with dispersion span 0.12 eV, or 26% of r²SCAN+rVV10's value.", "zero_point_term_to_add_eV": {"r²SCAN+rVV10": -0.05}}, {"quantity": "reaction energy", "definition": "The energy of the products apart less that of the surface before the step. It's negative where the step releases energy. The surface after was relaxed from this path's end, and may not be in its lowest form.", "eV": {"r²SCAN+rVV10": 0.97, "HSE06-D3(BJ)": 1.08, "rev-vdW-DF2": 0.97, "RPBE": 0.71, "ωB97M-V on a cluster": 0.97}, "agreement": "The slab's 3 methods with dispersion agree on the sign, and span 0.11 eV, or 11% of r²SCAN+rVV10's value. RPBE, without dispersion, has the same sign as r²SCAN+rVV10.", "zero_point_term_to_add_eV": {"r²SCAN+rVV10": -0.14}}, {"quantity": "reaction energy before anything leaves", "definition": "The energy of the path's end less that of the surface before the step.", "eV": {"r²SCAN+rVV10": 0.72, "HSE06-D3(BJ)": 0.8, "rev-vdW-DF2": 0.73, "RPBE": 0.68, "ωB97M-V on a cluster": 0.74}, "agreement": "The slab's 3 methods with dispersion agree on the sign, and span 0.08 eV, or 11% of r²SCAN+rVV10's value. RPBE, without dispersion, has the same sign as r²SCAN+rVV10.", "zero_point_term_to_add_eV": {"r²SCAN+rVV10": -0.09}}, {"quantity": "desorption energy of what leaves", "definition": "The energy of the products apart less that of the path's end. It includes the surface's relaxation afterwards, and no barrier to it was searched for.", "eV": {"r²SCAN+rVV10": 0.25, "HSE06-D3(BJ)": 0.28, "rev-vdW-DF2": 0.24, "RPBE": 0.03, "ωB97M-V on a cluster": 0.23}, "agreement": "The slab's 3 methods with dispersion agree on the sign, and span 0.04 eV, or 16% of r²SCAN+rVV10's value.", "zero_point_term_to_add_eV": {"r²SCAN+rVV10": -0.04}}], "rate_constants": {"about": "log₁₀ of rates in s⁻¹ over one saddle at one site, by harmonic transition-state theory. Each takes its method's energies, and r²SCAN+rVV10's quantum vibrations of the atoms that the zero-point terms cover, with those under 50 cm⁻¹ raised to that. The spread is that of the methods with dispersion. It isn't the whole error, since tunnelling, other paths, anharmonic motion and the other atoms' entropy are left out. None is given where a barrier is too low for the theory, or from a molecule that the method binds by under 3kT. They haven't been checked against measurements, and aren't rates of growth or etching.", "tables": [{"of": "From the surface before the step over the saddle.", "rates": [{"celsius": 100, "log10_per_second": {"r²SCAN+rVV10": -1.9, "HSE06-D3(BJ)": -4.2, "rev-vdW-DF2": -1.7, "RPBE": -5.0, "ωB97M-V on a cluster": -5.3}, "spread_in_decades": 3.6}, {"celsius": 200, "log10_per_second": {"r²SCAN+rVV10": 1.0, "HSE06-D3(BJ)": -0.8, "rev-vdW-DF2": 1.2, "RPBE": -1.4, "ωB97M-V on a cluster": -1.7}, "spread_in_decades": 2.9}, {"celsius": 300, "log10_per_second": {"r²SCAN+rVV10": 2.9, "HSE06-D3(BJ)": 1.4, "rev-vdW-DF2": 3.0, "RPBE": 0.9, "ωB97M-V on a cluster": 0.7}, "spread_in_decades": 2.3}, {"celsius": 400, "log10_per_second": {"r²SCAN+rVV10": 4.2, "HSE06-D3(BJ)": 2.9, "rev-vdW-DF2": 4.3, "RPBE": 2.5, "ωB97M-V on a cluster": 2.3}, "spread_in_decades": 2.0}]}, {"of": "Backwards from the path's end over the saddle. The molecule can desorb instead, so this doesn't rank gases by how readily they react.", "rates": [{"celsius": 100, "log10_per_second": {"r²SCAN+rVV10": 6.2, "HSE06-D3(BJ)": 5.0, "rev-vdW-DF2": 6.7, "RPBE": null, "ωB97M-V on a cluster": 3.1}, "spread_in_decades": 3.6}, {"celsius": 200, "log10_per_second": {"r²SCAN+rVV10": 7.3, "HSE06-D3(BJ)": 6.4, "rev-vdW-DF2": 7.7, "RPBE": null, "ωB97M-V on a cluster": 4.9}, "spread_in_decades": 2.8}, {"celsius": 300, "log10_per_second": {"r²SCAN+rVV10": 8.1, "HSE06-D3(BJ)": 7.2, "rev-vdW-DF2": 8.3, "RPBE": null, "ωB97M-V on a cluster": 6.1}, "spread_in_decades": 2.2}, {"celsius": 400, "log10_per_second": {"r²SCAN+rVV10": 8.6, "HSE06-D3(BJ)": 7.9, "rev-vdW-DF2": 8.8, "RPBE": null, "ωB97M-V on a cluster": 6.9}, "spread_in_decades": 1.9}]}]}, "notes": ["A separate search over sites and conformers found no product of this equation alone that lies more than 0.05 eV below this path's.", "HSE06-D3(BJ)'s exact exchange is on VASP's coarser grid (PRECFOCK = Fast). "], "states": {"about": "All of these are r²SCAN+rVV10's, unless a key names another method. An atom's number is its place in the cell, and a bonded neighbour is any atom within about 1.3 times the sum of the covalent radii, which at a saddle can be a mere contact. Energies count from the surface before the step, with any arriving gas far away. An imaginary wavenumber is from DFT's curvature along a direction that the optimiser's model gave, so its size is roughly a lower limit. Stiff vibrations are the harmonic ones above 1300 cm⁻¹, of the atoms around the reacting bonds alone. A slab's gap and edges are those of the whole thin slab at its k-points, surface states and underside included, so they aren't the material's own. Where a molecule has no bound empty level, its LUMO is a state of its box. The dipole is the whole cell's, and is positive where its positive end is on top. Bader's charges are from VASP's smooth valence density, in basins that critic2 found, and in tests lay up to 0.23 e from those of our DFT code (about 6% of Si's, and 10% of H's). ", "in_order": [{"state": "the surface before the step", "is": "a minimum", "energy_eV": 0.0, "lengths_Å": {"H99–Br104": 6.57, "Ge101–O96": 4.18, "H97–O98": 2.92, "O98–H99": 0.98, "Ge101–Br104": 2.26, "O96–H97": 0.97}, "stiff_vibrations_per_cm": [3465, 3676], "bonded_neighbours_Å": {"O96": "H97 0.97, Si72 1.63", "H97": "O96 0.97", "O98": "H99 0.98, Si74 1.60", "H99": "O98 0.98", "Ge101": "O100 1.76, Br104 2.26, Br103 2.26, Br102 2.29", "Br104": "Ge101 2.26"}, "bader_charges_e": {"O96": -1.47, "H97": 0.67, "O98": -1.52, "H99": 0.72, "Ge101": 1.77, "Br104": -0.35}, "gap_eV": {"r²SCAN+rVV10": 4.25, "HSE06-D3(BJ)": 5.29}, "band_edges_from_the_vacuum_eV": {"r²SCAN+rVV10": {"highest_filled": -8.05, "lowest_empty": -3.8}, "HSE06-D3(BJ)": {"highest_filled": -8.74, "lowest_empty": -3.45}}, "dipole_e_Å": -0.39}, {"state": "the path's start", "is": "a minimum", "energy_eV": 0.08, "lengths_Å": {"H99–Br104": 2.84, "Ge101–O96": 3.38, "H97–O98": 1.71, "O98–H99": 0.96, "Ge101–Br104": 2.3, "O96–H97": 0.97}}, {"state": "the saddle", "is": "a saddle", "energy_eV": 1.17, "lengths_Å": {"H99–Br104": 1.73, "Ge101–O96": 1.84, "H97–O98": 1.03, "O98–H99": 1.18, "Ge101–Br104": 2.86, "O96–H97": 1.48}, "angles_deg": {"O98–H99–Br104": 153, "Ge101–Br104–H99": 81, "Br104–Ge101–O96": 82, "H97–O96–Ge101": 109, "H99–O98–H97": 96, "O96–H97–O98": 162}, "imaginary_wavenumber_per_cm": 290, "stiff_vibrations_per_cm": [1589, 2575], "bonded_neighbours_Å": {"O96": "Si72 1.65, Ge101 1.84", "H97": "O98 1.03", "O98": "H97 1.03, H99 1.18, Si74 1.65", "H99": "O98 1.18, Br104 1.73", "Ge101": "O100 1.80, O96 1.84, Br103 2.28, Br102 2.31, Br104 2.86", "Br104": "H99 1.73, Ge101 2.86"}, "bader_charges_e": {"O96": -1.44, "H97": 0.71, "O98": -1.46, "H99": 0.54, "Ge101": 1.94, "Br104": -0.49}, "gap_eV": {"r²SCAN+rVV10": 3.12, "HSE06-D3(BJ)": 4.0}, "dipole_e_Å": -0.9}, {"state": "the path's end", "is": "a minimum", "energy_eV": 0.72, "lengths_Å": {"H99–Br104": 1.44, "Ge101–O96": 1.79, "H97–O98": 0.98, "O98–H99": 1.9, "Ge101–Br104": 4.49, "O96–H97": 1.72}, "stiff_vibrations_per_cm": [2420, 3470], "bonded_neighbours_Å": {"O96": "Si72 1.65, Ge101 1.79", "H97": "O98 0.98", "O98": "H97 0.98, Si74 1.61", "H99": "Br104 1.44", "Ge101": "O100 1.76, O96 1.79, Br103 2.25, Br102 2.26", "Br104": "H99 1.44"}, "bader_charges_e": {"O96": -1.43, "H97": 0.71, "O98": -1.5, "H99": 0.22, "Ge101": 2.01, "Br104": -0.24}, "gap_eV": {"r²SCAN+rVV10": 3.78, "HSE06-D3(BJ)": 4.75}, "dipole_e_Å": -0.72}, {"state": "the surface after the step", "is": "a minimum", "lengths_Å": {"Ge101–O96": 1.78, "H97–O98": 0.97, "O96–H97": 1.78}, "stiff_vibrations_per_cm": [3601], "bonded_neighbours_Å": {"O96": "Si72 1.65, Ge101 1.78", "H97": "O98 0.97", "O98": "H97 0.97, Si74 1.60", "Ge101": "O100 1.76, O96 1.78, Br102 2.26, Br103 2.26"}, "bader_charges_e": {"O96": -1.43, "H97": 0.71, "O98": -1.51, "Ge101": 2.01}, "gap_eV": {"r²SCAN+rVV10": 4.75, "HSE06-D3(BJ)": 5.81}, "band_edges_from_the_vacuum_eV": {"r²SCAN+rVV10": {"highest_filled": -8.1, "lowest_empty": -3.34}, "HSE06-D3(BJ)": {"highest_filled": -8.8, "lowest_empty": -2.99}}, "dipole_e_Å": -0.46}, {"state": "the leaving gas", "is": "a molecule of HBr", "lengths_Å": {"H99–Br104": 1.42}, "stiff_vibrations_per_cm": [2648], "bonded_neighbours_Å": {"H99": "Br104 1.42", "Br104": "H99 1.42"}, "bader_charges_e": {"H99": 0.12, "Br104": -0.12}, "homo_lumo_gap_eV": {"r²SCAN+rVV10": 6.78, "HSE06-D3(BJ)": 7.31}}]}, "structures": {"about": "Positions in Å of the reacting groups and the atoms that hold them, with the vacuum along +z. The slab is periodic in its plane, so two bonded atoms may be printed a cell apart. The minima and saddles are r²SCAN+rVV10's.", "the path's start": "Si72 8.24 6.41 14.73; Si74 7.41 1.82 14.84; O96 8.43 5.09 15.62; H97 7.78 4.38 15.74; O98 7.24 2.81 16.12; H99 7.70 2.58 16.93; O100 11.38 5.29 15.80; Ge101 11.22 5.16 17.53; Br102 13.32 5.15 18.40; Br103 9.96 6.81 18.43; Br104 10.29 3.10 17.99", "the saddle": "Si72 8.28 6.52 14.72; Si74 7.43 1.86 14.80; O96 8.48 5.17 15.64; H97 7.66 3.94 15.69; O98 7.29 3.02 15.97; H99 7.24 3.25 17.12; O100 11.11 5.43 15.91; Ge101 9.71 5.12 17.01; Br102 10.57 3.13 17.80; Br103 9.76 6.97 18.34; Br104 7.42 4.29 18.50", "the path's end": "Si72 8.25 6.53 14.73; Si74 7.37 1.89 14.83; O96 8.42 5.20 15.71; H97 7.44 3.80 15.94; O98 7.17 2.88 16.09; H99 6.48 3.08 17.85; O100 11.17 5.43 15.91; Ge101 9.75 5.16 16.90; Br102 9.96 3.14 17.88; Br103 9.46 6.79 18.43; Br104 6.17 3.63 19.14"}, "run_times": ["search for the lowest product with the learned potential PET-MAD and D3(BJ), 2 runs (104 to 106 atoms): 512 to 847 s each on 16 vCPUs (AMD EPYC).", "first guesses at the step's saddles with the learned potential PET-MAD and D3(BJ), 2 runs (104 to 106 atoms): 444 to 659 s each on 16 vCPUs (AMD EPYC, Intel Xeon).", "relaxations with a learned potential, and not DFT, 2 runs (102 to 104 atoms): 10 to 41 s each on one shared H100.", "checks of the proposed structures with the learned potential PET-MAD and D3(BJ), 3 runs (104 to 106 atoms): 38 to 87 s each on 8 vCPUs (Intel Xeon).", "search for the step's paths with the learned potential PET-MAD and D3(BJ) (104 atoms): 5,937 s on 16 vCPUs (AMD EPYC).", "searches for saddles and their ends with a learned potential, and not DFT, 3 runs (104 atoms): 20 to 167 s each on one shared H100.", "single points of a molecule or a capped cluster in HSE06-D3(BJ), ωB97M-V, r²SCAN+rVV10, in a triple-zeta basis, in PySCF, 3 runs (18 atoms): 150 to 168 s each on 16 vCPUs (AMD EPYC, Intel Xeon).", "single points of a molecule or a capped cluster in HSE06-D3(BJ), ωB97M-V, r²SCAN+rVV10, in a triple-zeta basis, in PySCF, 2 runs (2 to 16 atoms): 8 to 139 s each on 8 vCPUs (Intel Xeon)."]}